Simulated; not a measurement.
{"material": "Pnma Ni₃B(001) on C2/m TaAs₂(20-1)", "family": "joints between two conductors", "design": {"substrate": "TaAs2", "film": "Ni3B", "fit": 1}, "method": "One abrupt interface between two stoichiometric slabs in vacuum, at 0 K, with the film strained to the substrate. Indices are on the axes of each space group's standard setting. Each crystal was relaxed beforehand in r²SCAN+rVV10 in VASP. The learned potential PET-MAD ranked its faces and endings, and with D3 chose the arrangement, and but for magnetic metals and some other magnets set the film's thinning and inner displacements and each slab's far face, which DFT holds as they are. r²SCAN+rVV10 in our DFT code (PAW, 480 eV, dipole correction) relaxed up to 6 Å on each side of the interface, and the same atoms of each slab alone, for up to three pairs of endings. The values are those of the pair with the highest work of separation less the cost of its two cuts, which is the potential's less what the bare slabs gain in DFT.", "check_against_measurements": {"summary": "The works were compared with published values for 30 pairs. The 6 pairs of solid elements, whose values rest on estimated surface energies, were 0.27 J/m² off (root mean square), but the 24 of a metal on a carbide, nitride or boride, mostly measured as liquid drops and then raised by 28% (the median by which the solid metals' calculated surface energies exceed their liquids' measured surface tensions), were 1.3 J/m² too high on average, and their differences hardly beat predicting none (1.15 against 1.26 J/m²). The work functions of 41 faces, nearly all of elements, were 0.31 eV off, and 0.11 eV too low on average. Works between other compounds, and the distance, are unchecked. About a fifth of the library was added after this comparison: most of its magnets, ordered alloys and semimetals, every crystal of over 24 atoms, and those with Pr, Nd or a noble gas.", "properties": {"work of separation": {"bar": "missed, with an error in a change of 1.18 J/m², against a bar of 0.45 and 1.44 for predicting no change", "least_change_taken_as_resolved": "1.45 J/m²"}, "contact potential": {"bar": "missed, with an error in a change of 0.41 eV, against a bar of 0.30 and 0.82 for predicting no change", "least_change_taken_as_resolved": "0.45 eV"}}}, "warnings": ["Nothing tests how far the two crystals would react in time, or whether this interface could be grown. Other faces, endings or oxygen contents can give very different values."], "caution": "Some of these results are doubtful; see the notes after them.", "substrate": {"formula": "TaAs2", "space_group": "C2/m", "lattice_lengths_A": [9.348, 3.406, 7.78], "face": "(20-1)", "cells_in_the_ending": 1, "outer_planes_before_relaxing": "As₂, Ta at 0.8 Å, Ta at 1.9 Å, As₂ at 2.6 Å", "on_the_relaxed_bare_face": "each element's outermost atom lies at a depth of 0.0 Å for As and 0.9 Å for Ta", "bare_work_function_eV": 5.15}, "film": {"formula": "Ni3B", "space_group": "Pnma", "lattice_lengths_A": [5.139, 6.54, 4.328], "face": "(001)", "cells_in_the_ending": 1, "outer_planes_before_relaxing": "NiB, Ni₂ at 0.4 Å, Ni₃ at 1.3 Å, B at 1.6 Å", "on_the_relaxed_bare_face": "each element's outermost atom lies at a depth of 0.0 Å for B and 0.1 Å for Ni", "note": "The lattice lengths are the unstrained crystal's, and the bare levels the strained film's.", "bare_work_function_eV": 5.12}, "fit": "2 cells of Ni₃B(001) on 3 of TaAs₂(20-1), with [1-10] along [132], in 69.5 Å² and 150 atoms; the film is strained by +4.0% and −0.6% in the plane and −1.5% along its normal", "values": {"work_of_separation_J_per_m2": 3.16, "shortest_distance_across_A": 2.15, "contact_potential_eV": -0.04}, "standard_errors": {}, "definitions": {"work_of_separation_J_per_m2": "The energy to part the interface into two relaxed slabs, with the film still strained.", "shortest_distance_across_A": "The shortest distance between an atom of the substrate and one of the film.", "contact_potential_eV": "The film's work function less the substrate's, on the bare faces that join."}, "search": ["the learned potential PET-MAD, with D3's dispersion, relaxed 30 placings of 3 pairs of endings, and has a work of separation of 3.41 J/m² for this one", "TaAs₂ ends, before relaxing and in one cell of its face, in As₂, Ta at 0.8 Å, Ta at 1.9 Å, As₂ at 2.6 Å", "Ni₃B ends, before relaxing and in one cell of its face, in NiB, Ni₂ at 0.4 Å, Ni₃ at 1.3 Å, B at 1.6 Å"], "other_endings": ["in the same DFT with Ni₃B ending in Ni₃, B at 0.4 Å, NiB at 1.1 Å, Ni₂ at 1.3 Å, which ranks 0.38 J/m² behind: contact potential −0.33 eV and work of separation 3.06 J/m², with a bare work function of 4.83 eV for Ni₃B and Ni–As nearest across (its joined cell's furthest atom, of As, moved 0.31 Å)", "in the same DFT with Ni₃B ending in B, NiB at 0.7 Å, Ni₂ at 0.9 Å, Ni₃ at 1.8 Å, which ranks 0.64 J/m² behind: contact potential +0.01 eV and work of separation 2.72 J/m², with a bare work function of 5.17 eV for Ni₃B and B–As nearest across (its joined cell's furthest atom, of B, moved 0.58 Å; less sure, for a rearranged bare slab)"], "bonding": "shortest distance across 2.15 Å (Ni–As, the film's atom first); contacts within 1.17 times their covalent radii and 0.7 Å of both atoms' shortest: Ni–As 24.5 per nm² at 2.15–2.80 Å, B–As 2.9 per nm² at 2.30–2.34 Å, B–Ta 4.3 per nm² at 2.41–2.57 Å, Ni–Ta 2.9 per nm² at 2.75–2.78 Å", "structure": {"cell_A": [[-5.109, -6.801, 0.0], [5.109, -6.801, 0.0], [0.0, 0.0, 38.4]], "symbols": "As As Ta Ta As As As As Ta Ta As As As As Ta Ta As As As As Ta Ta As As As As Ta Ta As As As As Ta Ta As As As As Ta Ta As As As As Ta Ta As As As As Ta Ta As As B Ni Ni Ni Ni Ni Ni B B Ni Ni Ni Ni Ni Ni B B Ni Ni Ni Ni Ni Ni B B Ni Ni Ni Ni Ni Ni B B Ni Ni Ni Ni Ni Ni B B Ni Ni Ni Ni Ni Ni B B Ni Ni Ni Ni Ni Ni B B Ni Ni Ni Ni Ni Ni B B Ni Ni Ni Ni Ni Ni B B Ni Ni Ni Ni Ni Ni B B Ni Ni Ni Ni Ni Ni B B Ni Ni Ni Ni Ni Ni B", "substrate_atoms": 54, "positions_from_the_learned_potential_A": [[3.41, -7.47, 6.7], [-1.7, -4.42, 6.9], [-0.0, -2.54, 7.58], [-1.7, -6.53, 8.62], [-0.0, -4.59, 9.22], [3.41, -8.49, 9.48], [-1.7, -6.8, 11.34], [-0.0, -3.91, 11.56], [3.41, -8.76, 12.16], [-0.0, -5.96, 13.26], [-1.7, -4.01, 13.86], [0.0, -1.12, 14.09], [-0.01, -6.2, 15.95], [-1.72, -3.37, 16.21], [-0.05, -1.43, 16.79], [-1.81, -5.37, 18.01], [0.06, -3.58, 18.58], [3.45, -7.6, 18.88], [-3.41, -7.47, 6.7], [1.7, -4.42, 6.9], [-1.71, -9.34, 7.58], [1.7, -6.53, 8.62], [3.4, -4.59, 9.22], [-3.41, -8.49, 9.48], [1.7, -6.8, 11.34], [-1.7, -10.71, 11.56], [-3.41, -8.76, 12.16], [3.41, -5.96, 13.26], [1.7, -4.01, 13.86], [-1.71, -7.92, 14.07], [3.47, -6.23, 15.98], [1.73, -3.31, 16.19], [-1.64, -8.16, 16.74], [1.82, -5.4, 17.79], [-1.59, -10.01, 18.81], [-3.39, -7.56, 18.49], [0.0, -7.47, 6.7], [0.0, -11.23, 6.9], [1.7, -9.34, 7.58], [-0.0, -13.33, 8.62], [-3.41, -4.59, 9.22], [0.0, -8.49, 9.48], [-0.0, -13.6, 11.34], [1.7, -10.71, 11.56], [0.0, -8.76, 12.16], [-3.41, -5.96, 13.26], [-0.0, -10.81, 13.86], [1.71, -7.91, 14.08], [-3.44, -6.24, 15.99], [-0.03, -10.15, 16.21], [1.7, -8.16, 16.73], [-0.04, -12.19, 18.06], [1.59, -10.13, 18.35], [0.02, -7.15, 18.67], [-2.86, -8.75, 31.7], [-0.18, -12.15, 31.59], [-1.47, -7.46, 31.58], [-1.47, -10.04, 31.59], [-4.04, -7.45, 30.97], [1.06, -3.25, 30.97], [2.61, -5.35, 30.73], [-0.41, -8.76, 30.48], [0.79, -5.35, 29.95], [-2.25, -8.75, 29.61], [4.38, -6.63, 29.5], [-0.73, -10.87, 29.5], [1.78, -6.63, 28.75], [1.78, -4.07, 28.75], [0.29, -1.95, 28.62], [3.29, -5.35, 28.36], [-3.0, -8.75, 27.77], [0.01, -12.15, 27.49], [-1.49, -7.48, 27.4], [-1.49, -10.03, 27.4], [-4.04, -7.48, 26.61], [1.07, -3.22, 26.61], [2.56, -5.35, 26.51], [-0.44, -8.75, 26.24], [0.74, -5.35, 25.65], [-2.26, -8.75, 25.38], [4.34, -6.63, 25.28], [-0.77, -10.88, 25.28], [1.8, -6.63, 24.49], [1.79, -4.07, 24.48], [0.29, -1.97, 24.39], [3.28, -5.35, 24.13], [-2.99, -8.77, 23.52], [-0.01, -12.16, 23.31], [-1.5, -7.5, 23.13], [-1.48, -10.03, 23.1], [-4.08, -7.5, 22.38], [1.08, -3.24, 22.33], [2.61, -5.34, 22.26], [-0.46, -8.72, 21.96], [0.78, -5.31, 21.49], [-2.24, -8.78, 21.06], [4.36, -6.56, 20.91], [-0.75, -10.91, 20.84], [1.77, -6.57, 20.26], [1.79, -4.09, 20.16], [0.34, -1.87, 20.11], [3.27, -5.4, 19.69], [2.25, -8.75, 31.7], [-0.18, -5.35, 31.59], [3.64, -7.46, 31.58], [-1.47, -3.24, 31.59], [1.06, -7.45, 30.97], [1.06, -10.05, 30.97], [-2.5, -5.35, 30.73], [-0.41, -1.96, 30.48], [0.79, -12.16, 29.95], [2.86, -8.75, 29.61], [-0.73, -6.63, 29.5], [-0.73, -4.07, 29.5], [-3.33, -6.63, 28.75], [1.78, -10.87, 28.75], [0.29, -8.75, 28.62], [-1.82, -5.35, 28.36], [2.11, -8.75, 27.77], [0.01, -5.35, 27.49], [3.62, -7.48, 27.4], [-1.49, -3.22, 27.4], [1.07, -7.48, 26.61], [1.07, -10.03, 26.61], [-2.55, -5.35, 26.51], [-0.44, -1.95, 26.24], [0.74, -12.15, 25.65], [2.84, -8.75, 25.38], [-0.77, -6.63, 25.28], [-0.77, -4.08, 25.28], [-3.32, -6.63, 24.49], [1.79, -10.87, 24.49], [0.29, -8.74, 24.39], [-1.82, -5.35, 24.16], [2.12, -8.77, 23.53], [-0.0, -5.36, 23.27], [3.63, -7.48, 23.11], [-1.49, -3.22, 23.1], [1.1, -7.49, 22.38], [1.01, -10.01, 22.38], [-2.54, -5.35, 22.32], [-0.44, -1.98, 21.96], [0.7, -12.1, 21.53], [2.9, -8.7, 21.03], [-0.68, -6.69, 20.96], [-0.68, -4.01, 20.87], [-3.34, -6.54, 20.38], [1.86, -10.87, 20.38], [0.43, -8.82, 20.2], [-1.88, -5.37, 20.38]], "relaxed_positions_A": [[3.41, -7.47, 6.7], [-1.7, -4.42, 6.9], [-0.0, -2.54, 7.58], [-1.7, -6.53, 8.62], [-0.0, -4.59, 9.22], [3.41, -8.49, 9.48], [-1.7, -6.8, 11.34], [0.0, -3.91, 11.56], [3.41, -8.76, 12.16], [0.0, -5.96, 13.26], [-1.7, -4.01, 13.86], [0.0, -1.11, 14.08], [-0.02, -6.21, 15.97], [-1.72, -3.37, 16.24], [-0.03, -1.42, 16.78], [-1.78, -5.38, 18.0], [0.05, -3.59, 18.65], [3.43, -7.51, 18.88], [-3.41, -7.47, 6.7], [1.7, -4.42, 6.9], [-1.71, -9.34, 7.58], [1.7, -6.53, 8.62], [3.4, -4.59, 9.22], [-3.41, -8.49, 9.48], [1.7, -6.8, 11.34], [-1.7, -10.71, 11.56], [-3.41, -8.76, 12.16], [3.41, -5.96, 13.26], [1.7, -4.01, 13.86], [-1.71, -7.91, 14.08], [3.43, -6.24, 15.99], [1.71, -3.33, 16.21], [-1.67, -8.2, 16.76], [1.77, -5.4, 17.83], [-1.61, -10.12, 18.81], [-3.41, -7.54, 18.53], [0.0, -7.47, 6.7], [0.0, -11.23, 6.9], [1.7, -9.34, 7.58], [-0.0, -13.33, 8.62], [-3.41, -4.59, 9.22], [0.0, -8.49, 9.48], [0.0, -13.6, 11.34], [1.7, -10.71, 11.56], [0.0, -8.76, 12.16], [-3.41, -5.96, 13.26], [0.0, -10.81, 13.86], [1.7, -7.91, 14.08], [-3.43, -6.25, 16.0], [-0.03, -10.17, 16.21], [1.68, -8.16, 16.76], [-0.04, -12.21, 17.99], [1.59, -10.18, 18.39], [0.03, -7.2, 18.69], [-2.84, -8.74, 31.77], [-0.16, -12.14, 31.66], [-1.45, -7.45, 31.65], [-1.45, -10.03, 31.65], [-4.02, -7.44, 31.04], [1.08, -3.24, 31.04], [2.63, -5.34, 30.79], [-0.39, -8.75, 30.55], [0.81, -5.34, 30.02], [-2.23, -8.74, 29.67], [4.4, -6.62, 29.56], [-0.71, -10.86, 29.57], [1.8, -6.62, 28.81], [1.8, -4.06, 28.81], [0.31, -1.94, 28.69], [3.31, -5.34, 28.42], [-2.98, -8.74, 27.84], [0.03, -12.14, 27.55], [-1.47, -7.47, 27.46], [-1.47, -10.02, 27.47], [-4.02, -7.47, 26.67], [1.09, -3.21, 26.67], [2.58, -5.34, 26.57], [-0.42, -8.74, 26.3], [0.76, -5.34, 25.71], [-2.24, -8.74, 25.44], [4.36, -6.61, 25.34], [-0.75, -10.87, 25.34], [1.82, -6.61, 24.55], [1.81, -4.07, 24.54], [0.31, -1.95, 24.45], [3.31, -5.34, 24.18], [-2.98, -8.77, 23.58], [0.02, -12.15, 23.36], [-1.47, -7.49, 23.2], [-1.47, -10.03, 23.17], [-4.07, -7.49, 22.44], [1.08, -3.22, 22.41], [2.6, -5.33, 22.32], [-0.47, -8.73, 22.0], [0.77, -5.3, 21.53], [-2.27, -8.75, 21.16], [4.37, -6.52, 20.96], [-0.74, -10.87, 20.88], [1.76, -6.58, 20.35], [1.78, -4.07, 20.24], [0.3, -1.84, 20.14], [3.24, -5.38, 19.8], [2.27, -8.74, 31.77], [-0.16, -5.34, 31.66], [3.66, -7.45, 31.65], [-1.45, -3.23, 31.65], [1.08, -7.44, 31.04], [1.08, -10.04, 31.04], [-2.48, -5.34, 30.79], [-0.39, -1.94, 30.55], [0.81, -12.14, 30.02], [2.88, -8.74, 29.67], [-0.71, -6.62, 29.56], [-0.71, -4.06, 29.57], [-3.31, -6.62, 28.81], [1.8, -10.86, 28.81], [0.31, -8.74, 28.69], [-1.8, -5.34, 28.42], [2.13, -8.74, 27.84], [0.03, -5.34, 27.55], [3.64, -7.47, 27.46], [-1.47, -3.21, 27.47], [1.09, -7.47, 26.67], [1.09, -10.01, 26.67], [-2.53, -5.34, 26.57], [-0.42, -1.94, 26.3], [0.76, -12.14, 25.71], [2.86, -8.74, 25.44], [-0.75, -6.61, 25.34], [-0.75, -4.07, 25.34], [-3.3, -6.62, 24.55], [1.81, -10.87, 24.55], [0.31, -8.74, 24.46], [-1.79, -5.34, 24.22], [2.14, -8.74, 23.59], [0.02, -5.35, 23.33], [3.65, -7.45, 23.18], [-1.48, -3.2, 23.17], [1.09, -7.49, 22.44], [1.02, -10.01, 22.44], [-2.51, -5.35, 22.37], [-0.43, -1.95, 22.01], [0.72, -12.05, 21.57], [2.91, -8.68, 21.12], [-0.69, -6.71, 21.01], [-0.69, -3.99, 20.95], [-3.35, -6.52, 20.42], [1.92, -10.83, 20.44], [0.47, -8.81, 20.27], [-1.86, -5.38, 20.41]], "largest_force_eV_per_A": 0.077}, "notes_on_the_results": {"warnings": ["TaAs₂ has few states at its Fermi level, which its faces, strain or doping can therefore move, and it's calculated without spin–orbit coupling."]}, "run_times": ["structure search with the learned potential PET-MAD and D3 (150 atoms): 358 s on 16 vCPUs (AMD EPYC).", "r²SCAN+rVV10 relaxation of a slab in our DFT code, 7 runs (54 to 150 atoms): 42 to 547 s each on 16 vCPUs (AMD EPYC).", "r²SCAN+rVV10 single point of a slab in our DFT code, 6 runs (96 to 150 atoms): 185 to 983 s each on 60 vCPUs (AMD EPYC, Intel Xeon).", "r²SCAN+rVV10 single point of a slab in our DFT code (54 atoms): 257 s on 16 vCPUs (Intel Xeon)."]}